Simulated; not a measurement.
{"formula": "CaIn4Ga2", "space_group": "P4/nbm", "property": "electric field gradients and quadrupole couplings", "method": {"name": "r²SCAN", "program": "dft", "known_error": "In our tests on 74 crystals, 83 quadrupole couplings of various elements lay typically 10% from the measured ones, and within 25% four times in five, though small ones can be far off."}, "notes": ["The gradients are for atoms at rest. Vzz is the tensor's principal value of largest size. A coupling is the size of eQVzz/h, for the isotope's tabulated quadrupole moment Q (Stone, IAEA, INDC(NDS)-0833, 2021).", "Spin–orbit coupling is left out, which can move the gradients at and beside In. In our tests it moved some heavy elements' by next to nothing, and Bi's in Bi₂Se₃ by over half."], "caution": "Some of these results are doubtful; see the notes after them.", "values": {"sites": {"Ca": {"Vzz_1e21_V_per_m2": -0.48, "asymmetry": 0.0, "isotope": "43Ca", "quadrupole_coupling_size_MHz": 0.478, "highest_NQR_line_MHz": 0.102}, "In": {"Vzz_1e21_V_per_m2": -12.1, "asymmetry": 0.81, "isotope": "115In", "quadrupole_coupling_size_MHz": 226, "highest_NQR_line_MHz": 35.5}, "Ga": {"Vzz_1e21_V_per_m2": -1.91, "asymmetry": 0.0, "Vzz_axis": "along c (towards a neighbouring Ga)", "isotope": "69Ga", "quadrupole_coupling_size_MHz": 7.9, "highest_NQR_line_MHz": 3.95}}}, "structure": {"origin_choice": 2, "cell": {"a": 6.429, "c": 8.337}, "sites": [["Ca", "2c", 0.75, 0.25, 0], ["In", "8m", 0.0436, 0.9564, 0.3355], ["Ga", "4g", 0.25, 0.25, 0.1466]], "relaxed_in": "r²SCAN", "starting_structure": "a calculated one, made by putting other elements into a structure from the Materials Project or the Crystallography Open Database and relaxing it with the learned potential PET-OMat"}, "ground_state": {"method": "r²SCAN", "program": "dft", "energy_above_hull_meV_per_atom": 6, "magnetic_order": "none"}, "notes_on_the_results": {"notes": ["By Löwdin's projections, Ga's p orbital along the axis of Vzz holds 0.78 electrons, and the two across it 0.80 each on average. These counts move charge from anions to cations, so they compare only between sites with like neighbours, and to about 0.03 electron. In our tests an imbalance of under 0.2 electron followed the gradient poorly.", "At Ca and In, a coarser mesh of k-points may change the gradient by up to a quarter, or by 0.04 × 10²¹ V/m² where it is small.", "Where the asymmetry is near 1, Vzz's sign and axis say little."]}, "run_times": {"this_property": ["r²SCAN single point with electric field gradients (14 atoms, 588 k-points): 13 s on 16 vCPUs (Intel Xeon).", "r²SCAN single point with electric field gradients (14 atoms, 256 k-points): 35 s on 4 vCPUs (Intel Xeon).", "r²SCAN single point (14 atoms, 256 k-points): 58 s on 4 vCPUs (Intel Xeon).", "Together these used 9.7 vCPU-minutes."]}}